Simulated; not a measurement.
{"formula": "Ta2AlC", "space_group": "P6_3/mmc", "property": "the elastic constants, and the bulk, shear and Young's moduli, in a hybrid", "method": {"name": "small strains in a hybrid, starting from the crystal as relaxed in HSEsol", "program": "dft", "run_in": "HSEsol", "as_run": ["The DFT code strained the relaxed crystal in HSEsol. Its stresses are corrected for a coarse k-mesh by runs of r²SCAN. r²SCAN has next to no gap there, so that correction is rough."], "in_general": "The crystal is strained slightly along each independent direction, in the hybrid that relaxed it and its own magnetic order. Each cell's atoms are relaxed on a coarse k-mesh, and r²SCAN's change of stress on a fine one corrects for that, except in a magnetic or correlated insulator, or where a strain nearly closes r²SCAN's gap. The moduli are Hill's means at 0 K. The DFT code relaxes the crystal and each strained cell's atoms, and gives the stresses. Our own scripts combine them and fit the constants.", "caveats": ["Those differ slightly, which adds to the error of any difference between the runs, and can by itself fail a check."]}, "caution": "Some of these results are doubtful; see the notes after them.", "values": {"bulk_modulus_in_GPa": 213, "shear_modulus_in_GPa": 134, "Young's_modulus_in_GPa": 332}, "structure": {"cell": {"a": 3.064, "c": 13.791}, "sites": [["Ta", "4f", "1/3", "2/3", 0.5896], ["Al", "2c", "1/3", "2/3", 0.25], ["C", "2a", 0, 0, 0]], "relaxed_in": "HSEsol", "starting_structure": "a calculated one from the Materials Project"}, "notes_on_the_results": {"notes": ["The DFT code strained the relaxed crystal in HSEsol. Its stresses are corrected for a coarse k-mesh by runs of r²SCAN. r²SCAN has next to no gap there, so that correction is rough.", "Elastic constants in GPa (atoms relaxed under strains of about 2%, x along a and y in the plane of a and b): C₁₁ = 363, C₁₂ = 138, C₁₃ = 137, C₃₃ = 364, C₄₄ = 173.", "A polycrystal, by Hill's mean: bulk modulus 213 GPa, shear modulus 134 GPa, Young's modulus 332 GPa, Poisson's ratio 0.24.", "With 162 k-points on the coarse mesh in place of 128, the bulk and shear moduli are 213 and 135 GPa, and single strains' stiffnesses move by up to 3%.", "Held at the hybrid's lattice and not its own, and with its atoms relaxed, r²SCAN gives a bulk modulus of 224 GPa and a shear modulus of 135 GPa."], "on_the_method": {"caveats": ["With 162 k-points on the coarse mesh in place of 128, the bulk and shear moduli are 213 and 135 GPa, and single strains' stiffnesses move by up to 3%."]}}, "run_times": {"this_calculation": ["r²SCAN relaxation in a fixed cell for the elastic constants, 5 runs (8 atoms, 2,420 k-points): from 13 s (3 steps) to 54 s (5 steps) on 16 vCPUs (AMD EPYC), summing to 2.6 min.", "HSEsol relaxation in a fixed cell for the elastic constants, 4 runs (8 atoms, 128 k-points): from 38 s (3 steps) to 2.6 min (5 steps) on 16 vCPUs, summing to 5.4 min.", "r²SCAN single point for the elastic constants, 8 runs (8 atoms): from 4 s (128 k-points) to 5 s (162 k-points) on 4 vCPUs (AMD EPYC), summing to 36 s.", "r²SCAN single point for the elastic constants, 2 runs (8 atoms, 2,420 k-points): 8 s each on 4 vCPUs (AMD EPYC).", "r²SCAN single point for the elastic constants, 2 runs (8 atoms, 2,420 k-points): 11 to 14 s each on 16 vCPUs (AMD EPYC).", "HSEsol single point for the elastic constants, 4 runs (8 atoms, 162 k-points): 14 to 46 s each on 16 vCPUs (AMD EPYC), summing to 1.8 min.", "Together these used 2.8 vCPU-hours."]}}